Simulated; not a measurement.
{"formula": "Pd2Au", "space_group": "C2/c", "property": "magnetic moments under pressure", "method": {"name": "r²SCAN, from cells of slightly less and more volume with the shape and atoms relaxed, at 0 K", "program": "dft", "known_error": "In our tests of r²SCAN on three strongly magnetic metals, the net moment's fall with pressure was within 12% of the measured one in two of them, but three times too small in YFe₂, and in 29 crystals whose d ln m/d ln V was 1 or more, another meta-GGA found no magnetic order in half, and typically differed by a factor of two in the rest."}, "notes": ["The values leave out spin–orbit coupling."], "caution": "The crystal's structure or ground state is in some doubt; see the notes after the results.", "structure": {"cell": {"a": 8.362, "b": 4.87, "c": 5.45, "beta": 121.08}, "sites": [["Pd", "8f", 0.1662, 0.087, 0.2514], ["Au", "4e", 0, 0.5894, 0.25]], "relaxed_in": "r²SCAN", "starting_structure": "a calculated one, made by putting other elements into a structure from the Materials Project or the Crystallography Open Database and relaxing it with the learned potential PET-OMat"}, "values": {"log_moment_slope_with_log_volume": 1.22, "hydrostatic_bulk_modulus_GPa": 170}, "ground_state": {"method": "r²SCAN", "program": "dft", "energy_above_hull_meV_per_atom": 38, "magnetic_order": "ferromagnetic", "kind_of_order_is_decided_in_this_method": false}, "notes_on_the_results": {"notes": ["With 2% less and more volume (steps of 0.02 in ln V), and the shape and atoms relaxed, in the same magnetic order, the pressure changes by +3.60 and −3.21 GPa, which is a bulk modulus of 170 GPa. Each 1% of volume changes a by 0.31%, b by 0.33% and c by 0.36%, and the angles too.", "The integral of the spin density's size, which is 0.12 μB per atom, changes by −2.57% when squeezed and by +2.30% when stretched, so d ln m/d ln V is 1.22. The net moment changes by −0.007 and +0.006 μB per formula unit.", "The remaining notes are on the crystal's structure and ground state.", "Another structure of this formula, one from Alexandria in space group Immm, lies 25 meV per atom below the crystal.", "The magnetic order is undecided, since the lowest states are too close to rank with confidence. DFT often gives a metal weak moments that the real one lacks, so this one's may not be real."]}, "run_times": {"this_property": ["r²SCAN relaxation in a fixed cell, 9 runs (6 atoms, 900 k-points, spin-polarised): from 23 s (1 step) to 59 s (3 steps) on 16 vCPUs (Intel Xeon), summing to 5.3 min."]}}